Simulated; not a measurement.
{"formula": "PbS", "space_group": "Fm-3m", "property": "relaxed structure and ground state", "method": {"name": "r²SCAN", "program": "VASP 6.6.1", "in_general": "The crystal is relaxed with density functional theory in VASP, a plane-wave PAW code, using r²SCAN, a meta-GGA functional, with spin. DFT starts from a learned potential's guess (PET-MAD or PET-OMat) where that lies near the starting structure, and from the starting structure too where the guess goes far. A few collinear magnetic orders are tried wherever a moment survives, and the relaxation keeps the starting symmetry unless such an order lowers it. All this is at 0 K, for perfectly ordered crystals, without zero-point energy, spin–orbit coupling, a Hubbard U or long-range dispersion forces. VASP gives the energies, forces and stresses, and our own optimiser moves the atoms and the cell, with the stress corrected for the finite cutoff.", "caveats": ["Spin–orbit coupling, which is left out, may narrow or close this gap. In our tests on 186 insulators with lead, pooled over methods from PBE and r²SCAN to hybrids and G₀W₀, it took 0.3 eV off the gap in the median, and up to 1.4."]}, "structure": {"cell": {"a": 5.975}, "sites": [["Pb", "4a", 0, 0, 0], ["S", "4b", 0.5, 0.5, 0.5]], "relaxed_in": "r²SCAN", "starting_structure": "a measured one from the Crystallography Open Database", "before_relaxation": {"space_group": "Fm-3m", "cell": {"a": 5.93}, "sites": [["Pb", "4a", 0, 0, 0], ["S", "4b", 0.5, 0.5, 0.5]]}}, "values": {"volume_Å3_per_atom": 26.67, "density_g_per_cm3": 7.45, "formation_energy_eV_per_atom": -0.666, "cohesive_energy_eV_per_atom": 3.54, "band_gap_eV": 0.7, "least_direct_gap_eV": 0.7, "magnetic_order": "none"}, "measured": ["Measured at 250 K: a = 5.930 Å (Noda et al., Acta Crystallographica C, 1987; COD 9013402). The relaxed volume is 2.3% larger."], "notes_on_the_results": {"notes": ["Relaxed PbS: space group Fm-3m, 2 atoms in the primitive cell, 26.67 Å³ per atom, 7.45 g/cm³", "Neighbours: Pb has 6 S at 2.99 Å [PbS₆ octahedron]. S has 6 Pb at 2.99 Å.", "Formation energy: −0.666 eV per atom, from fcc Pb (space group Fm-3m) and orthorhombic S₈ (space group Fddd).", "Cohesive energy: 3.54 eV per atom, from free atoms. The elements' own are Pb 2.81, S 2.93. These all leave out spin–orbit coupling, which usually lowers a free atom's energy more than a bound one's, and so would probably lower the crystal's cohesive energy by up to about 0.73 eV per atom.", "Magnetism: no moments survive from a start with parallel spins.", "Band gap (r²SCAN): 0.70 eV, direct, at L. Spin–orbit coupling, which is left out, may narrow or close this gap. In our tests on 186 insulators with lead, pooled over methods from PBE and r²SCAN to hybrids and G₀W₀, it took 0.3 eV off the gap in the median, and up to 1.4."]}, "run_times": {"this_calculation": ["VASP, r²SCAN single point (2 atoms, 5×5×5 k-mesh, spin-polarised, light settings): 20 s on 4 vCPUs (Intel Xeon).", "The learned potential PET-OMat, finite-difference Hessian to precondition DFT's relaxation, 2 runs (2 atoms): 9 to 10 s each on 4 vCPUs (AMD EPYC).", "VASP, r²SCAN relaxation, 2 runs (2 atoms, 3 steps): 78 s (5×5×5 k-mesh) and 84 s (7×7×7 k-mesh) on 4 vCPUs (Intel Xeon).", "VASP, r²SCAN single point with band energies (2 atoms, 6×6×6 k-mesh, bands at 49 k-points): 72 s on 4 vCPUs (Intel Xeon).", "Together these used 18 vCPU-minutes."]}}